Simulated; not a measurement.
{"title": "Ligand exchange on a hydrogen-ended face, on Ge(100)-(2×1), with one H on each dimer atom: AlCl₃ monomer binds at Ge–H and loses Cl as HCl", "sort": "ligand exchange on a hydrogen-ended face", "process": "Steps of this sort occur in a precursor's half-cycle of atomic layer deposition. These molecules and this surface are one of many combinations that were calculated for comparison, and need not be a working process.", "equation": "Ge–H* + AlCl₃ → Ge–AlCl₂* + HCl", "notation": "A star marks what is bound to the surface. AlCl₃ arrives as a monomer. Such compounds can form dimers or chains, and the energies leave out what it takes to part those.", "surface": "Ge(100)-(2×1), with one H on each dimer atom", "molecules": ["AlCl₃, aluminium trichloride", "HCl, hydrogen chloride"], "series": [{"series": "on several surfaces: AlCl₃ monomer binds at X–H and loses Cl as HCl", "what_changes": "the surface", "here": "Ge(100)-(2×1), with one H on each dimer atom"}, {"series": "on Ge(100)-(2×1), with one H on each dimer atom: MCl₃ binds at Ge–H and loses Cl as HCl", "what_changes": "the central atom M", "here": "Al (monomer)"}, {"series": "on Ge(100)-(2×1), with one H on each dimer atom: AlL₃ binds at Ge–H and loses L as HL", "what_changes": "the ligand L", "here": "Cl (monomer)"}], "method": {"slab": "The slab was cut from the bulk crystal, with 7 atomic layers and an H-capped back. The lowest 2 layers and their H are held. The cell has r²SCAN+rVV10's own lattice constants. For this record DFT relaxed all but the 32 held atoms of the slab's 80 (Ge₅₆H₂₄), in a periodic cell of 11.31 by 11.31 Å at 90° (1.28 nm²) that is 27.5 Å high.", "dft": "Plane-wave PAW DFT in our DFT code, with a cutoff of 510 eV (around which the plane waves fade out), a 2×2 mesh of k-points shifted from Γ by 0.5 and 0.5 of a step, Gaussian smearing of 0.01 eV and a dipole correction. Each gas is one molecule in a box, at the same cutoff. Structures were converged on r²SCAN+rVV10's own forces, to 0.03 eV/Å unless a doubt says otherwise, by our optimiser, in which a learned potential only chooses the next point. Each energy is then a single point with a search for lower electronic states, magnetic ones included. The values in HSE06-D3(BJ), rev-vdW-DF2, RPBE and ωB97M-V are such single points on r²SCAN+rVV10's structures, and not those methods' own minima or saddles. RPBE has no dispersion term, so can put a state that dispersion binds, as it does a large adsorbed molecule, far too high.", "search": "Paths were searched with the potential PET-MAD (PET-MAD-S 1.6, learned from r²SCAN without spin), with D3(BJ) added. From 2 choices of reacting atoms it relaxed 219 poses with the bonds half made, tried to climb from 4 of them to saddles, and drove the bonds from 20 other starts, and found 23 paths, repeats included. A second learned potential made 121 further searches for saddles and relaxed 200 poses of the adsorbed gas. 5 of the lowest paths were then tried in DFT. The record gives one that runs downhill from the gas if there is one, and otherwise the lowest, preferring those without side reactions. Each saddle has a negative curvature in DFT, and was followed down on both sides. A lower path, or another reaction altogether, may exist. Any barrier between the gas and the path's start wasn't searched for in DFT.", "zero_point_terms": "They are harmonic, from the vibrations of 10 atoms at and around the reacting bonds, with all the others held. Each is for r²SCAN+rVV10's own states, and needn't suit a method whose value is between others.", "warnings": "The optimiser's points go through the program's interface for dynamics, which can warn of a trajectory's energy whenever the search jumps to an unrelated structure. A real change of electronic state at a given structure shows against its single point, and is then listed as a doubt."}, "known_errors": ["This sort of step hasn't been checked against measurements. Where 17 of our saddles' energies from the gas were set against experiments, mostly for small molecules on silicon and metals, r²SCAN+rVV10 was off by 0.38 eV on average (70% of their mean size), and too low in 16. On the same structures the error was 0.30 eV (55%) in rev-vdW-DF2, 0.28 eV (51%) in RPBE.", "In 97 random steps of this kind, searched with one potential, a second search with twice the tries found a path more than 0.1 eV lower, or one with no barrier, in 16, where barriers averaged 0.9 eV. Three slower ones hadn't ended, and neither search can find a mechanism that wasn't among its routes.", "On our structures, mostly of non-metals, VASP's single points repeated 133 of r²SCAN+rVV10's barriers to 0.008 eV on average (1% of their mean size), and 159 reaction energies to 0.012 eV (1%). A finer k-mesh moved such values by under 0.01 eV on average (under 1%), and by 0.17 eV at most.", "Energies are electronic ones, extrapolated to no smearing, with no zero-point, thermal or entropy terms and no spin–orbit coupling. They hold for this slab and coverage, and the slab's size wasn't varied for this case."], "doubts": ["Some of these results are doubtful; see the notes after them."], "reacting_bonds": {"site_and_mechanism": "at a GeH bonded to three Ge, with that group's own hydrogen", "bonds_to_form": ["H74–Cl83", "Al81–Ge50"], "bonds_to_break": ["Ge50–H74"], "bonds_free_to_break_or_stay": ["Al81–Cl83"]}, "outcome": "One saddle was found on the path. The path's largest rise is from the adsorbed complex to the products apart.", "values": [{"quantity": "barrier", "definition": "The energy of the saddle less that of the adsorbed complex. The path itself starts 0.62 eV above the latter, and no barrier between those two was calculated.", "eV": {"r²SCAN+rVV10": 1.37, "HSE06-D3(BJ)": 1.38, "rev-vdW-DF2": 1.24, "RPBE": 1.27, "ωB97M-V": 1.69}, "agreement": "The slab's 4 methods with dispersion span 0.45 eV, or 33% of r²SCAN+rVV10's value.", "zero_point_term_to_add_eV": {"r²SCAN+rVV10": -0.12}}, {"quantity": "saddle's energy from the gas", "definition": "The energy of the saddle less that of the reactants apart. It's negative where the saddle lies below the gas's level.", "eV": {"r²SCAN+rVV10": 0.5, "HSE06-D3(BJ)": 0.33, "rev-vdW-DF2": 0.45, "RPBE": 1.31, "ωB97M-V": 0.78}, "agreement": "The slab's 4 methods with dispersion agree on the sign, and span 0.45 eV, or 90% of r²SCAN+rVV10's value. RPBE, without dispersion, has the same sign as r²SCAN+rVV10.", "zero_point_term_to_add_eV": {"r²SCAN+rVV10": -0.1}}, {"quantity": "reverse barrier", "definition": "The energy of the saddle less that of the path's end.", "eV": {"r²SCAN+rVV10": 0.36, "HSE06-D3(BJ)": 0.41, "rev-vdW-DF2": 0.35, "RPBE": 0.51, "ωB97M-V": 0.49}, "agreement": "The slab's 4 methods with dispersion span 0.14 eV, or 39% of r²SCAN+rVV10's value.", "zero_point_term_to_add_eV": {"r²SCAN+rVV10": -0.11}}, {"quantity": "largest rise", "definition": "Each method's own largest rise from one state to a later one, between the reactants and the products, among the states that it calculated. In r²SCAN+rVV10 it's from the adsorbed complex to the products apart.", "eV": {"r²SCAN+rVV10": 1.64, "HSE06-D3(BJ)": 1.57, "rev-vdW-DF2": 1.43, "RPBE": 1.31, "ωB97M-V": 1.69}, "agreement": "The slab's 4 methods with dispersion span 0.26 eV, or 16% of r²SCAN+rVV10's value.", "zero_point_term_to_add_eV": {"r²SCAN+rVV10": -0.06}}, {"quantity": "adsorption energy", "definition": "The energy of the adsorbed complex less that of the reactants apart. It's negative where the gas binds, before it reacts. Only places near the reacting sites were searched.", "eV": {"r²SCAN+rVV10": -0.87, "HSE06-D3(BJ)": -1.05, "rev-vdW-DF2": -0.79, "RPBE": 0.05, "ωB97M-V": -0.91}, "agreement": "The slab's 4 methods with dispersion agree on the sign, and span 0.26 eV, or 30% of r²SCAN+rVV10's value. RPBE, without dispersion, has the opposite sign to r²SCAN+rVV10.", "zero_point_term_to_add_eV": {"r²SCAN+rVV10": 0.02}}, {"quantity": "reaction energy", "definition": "The energy of the products apart less that of the reactants apart. It's negative where the step releases energy. The surface after was relaxed from this path's end, and may not be in its lowest form.", "eV": {"r²SCAN+rVV10": 0.77, "HSE06-D3(BJ)": 0.52, "rev-vdW-DF2": 0.65, "RPBE": 0.92, "ωB97M-V": 0.75}, "agreement": "The slab's 4 methods with dispersion agree on the sign, and span 0.25 eV, or 32% of r²SCAN+rVV10's value. RPBE, without dispersion, has the same sign as r²SCAN+rVV10.", "zero_point_term_to_add_eV": {"r²SCAN+rVV10": -0.04}}, {"quantity": "reaction energy before anything leaves", "definition": "The energy of the path's end less that of the reactants apart.", "eV": {"r²SCAN+rVV10": 0.14, "HSE06-D3(BJ)": -0.09, "rev-vdW-DF2": 0.11, "RPBE": 0.81, "ωB97M-V": 0.3}, "agreement": "The slab's 4 methods with dispersion disagree on the sign, and span 0.39 eV, or 279% of r²SCAN+rVV10's value. RPBE, without dispersion, has the same sign as r²SCAN+rVV10.", "zero_point_term_to_add_eV": {"r²SCAN+rVV10": 0.0}}, {"quantity": "desorption energy of what leaves", "definition": "The energy of the products apart less that of the path's end. It includes the surface's relaxation afterwards, and no barrier to it was searched for.", "eV": {"r²SCAN+rVV10": 0.63, "HSE06-D3(BJ)": 0.61, "rev-vdW-DF2": 0.54, "RPBE": 0.11, "ωB97M-V": 0.46}, "agreement": "The slab's 4 methods with dispersion agree on the sign, and span 0.17 eV, or 27% of r²SCAN+rVV10's value. RPBE, without dispersion, has the same sign as r²SCAN+rVV10.", "zero_point_term_to_add_eV": {"r²SCAN+rVV10": -0.04}}], "rate_constants": {"about": "log₁₀ of rates in s⁻¹ over one saddle at one site, by harmonic transition-state theory. Each takes its method's energies, and r²SCAN+rVV10's quantum vibrations of the atoms that the zero-point terms cover, with those under 50 cm⁻¹ raised to that. The spread is that of the methods with dispersion. It isn't the whole error, since tunnelling, other paths, anharmonic motion and the other atoms' entropy are left out. None is given where a barrier is too low for the theory, or from a molecule that the method binds by under 3kT. They haven't been checked against measurements, and aren't rates of growth or etching.", "tables": [{"of": "From the gas over the saddle. It's for a free site and an ideal gas at 1 Torr, and holds while adsorbed molecules mostly desorb again. None is given where they would mostly fill the site. The products lie above this saddle, so the whole step can be far slower.", "rates": [{"celsius": 100, "log10_per_second": {"r²SCAN+rVV10": -4.6, "HSE06-D3(BJ)": null, "rev-vdW-DF2": -4.0, "RPBE": -15.6, "ωB97M-V": null}}, {"celsius": 200, "log10_per_second": {"r²SCAN+rVV10": -3.3, "HSE06-D3(BJ)": -1.4, "rev-vdW-DF2": -2.7, "RPBE": -11.9, "ωB97M-V": -6.2}, "spread_in_decades": 4.8}, {"celsius": 300, "log10_per_second": {"r²SCAN+rVV10": -2.3, "HSE06-D3(BJ)": -0.8, "rev-vdW-DF2": -1.9, "RPBE": -9.5, "ωB97M-V": -4.8}, "spread_in_decades": 4.0}, {"celsius": 400, "log10_per_second": {"r²SCAN+rVV10": -1.6, "HSE06-D3(BJ)": -0.3, "rev-vdW-DF2": -1.2, "RPBE": -7.7, "ωB97M-V": -3.7}, "spread_in_decades": 3.4}]}, {"of": "From the adsorbed complex over the saddle. The molecule can desorb instead, so this doesn't rank gases by how readily they react. The products lie above this saddle, so the whole step can be far slower.", "rates": [{"celsius": 100, "log10_per_second": {"r²SCAN+rVV10": -4.2, "HSE06-D3(BJ)": -4.3, "rev-vdW-DF2": -2.4, "RPBE": null, "ωB97M-V": -8.6}, "spread_in_decades": 6.2}, {"celsius": 200, "log10_per_second": {"r²SCAN+rVV10": -0.5, "HSE06-D3(BJ)": -0.6, "rev-vdW-DF2": 0.9, "RPBE": null, "ωB97M-V": -4.0}, "spread_in_decades": 4.9}, {"celsius": 300, "log10_per_second": {"r²SCAN+rVV10": 1.9, "HSE06-D3(BJ)": 1.8, "rev-vdW-DF2": 3.0, "RPBE": null, "ωB97M-V": -1.0}, "spread_in_decades": 4.0}, {"celsius": 400, "log10_per_second": {"r²SCAN+rVV10": 3.6, "HSE06-D3(BJ)": 3.5, "rev-vdW-DF2": 4.5, "RPBE": null, "ωB97M-V": 1.1}, "spread_in_decades": 3.4}]}, {"of": "Backwards from the path's end over the saddle. The molecule can desorb instead, so this doesn't rank gases by how readily they react.", "rates": [{"celsius": 100, "log10_per_second": {"r²SCAN+rVV10": 9.3, "HSE06-D3(BJ)": 8.5, "rev-vdW-DF2": 9.5, "RPBE": null, "ωB97M-V": 7.6}, "spread_in_decades": 1.9}, {"celsius": 200, "log10_per_second": {"r²SCAN+rVV10": 10.1, "HSE06-D3(BJ)": 9.5, "rev-vdW-DF2": 10.3, "RPBE": null, "ωB97M-V": 8.8}, "spread_in_decades": 1.5}, {"celsius": 300, "log10_per_second": {"r²SCAN+rVV10": 10.7, "HSE06-D3(BJ)": 10.2, "rev-vdW-DF2": 10.8, "RPBE": null, "ωB97M-V": 9.5}, "spread_in_decades": 1.3}, {"celsius": 400, "log10_per_second": {"r²SCAN+rVV10": 11.0, "HSE06-D3(BJ)": 10.6, "rev-vdW-DF2": 11.1, "RPBE": null, "ωB97M-V": 10.1}, "spread_in_decades": 1.0}]}]}, "notes": ["A separate search over sites and conformers found no product of this equation alone that lies more than 0.05 eV below this path's."], "states": {"about": "All of these are r²SCAN+rVV10's, unless a key names another method. An atom's number is its place in the cell, and a bonded neighbour is any atom within about 1.3 times the sum of the covalent radii, which at a saddle can be a mere contact. Energies count from the surface before the step, with any arriving gas far away. An imaginary wavenumber is from DFT's curvature along a direction that the optimiser's model gave, so its size is a lower limit. Stiff vibrations are the harmonic ones above 1300 cm⁻¹, of the atoms around the reacting bonds alone. Bader's charges are left out where their basins were doubtful, and on a slab with covalent bonds between like atoms, where their signs can mislead. Löwdin's are on another scale, and are too positive by the electrons that their orbitals miss, as their mean shows. A slab's gap and edges are those of the whole thin slab at its k-points, surface states and underside included, so they aren't the material's own. Those points omit Γ, so they can overstate even the slab's gap, and serve only to compare states. Where a molecule has no bound empty level, its LUMO is a state of its box. The dipole is the whole cell's, and is positive where its positive end is on top.", "in_order": [{"state": "the surface before the step", "is": "a minimum", "lengths_Å": {"Ge50–H74": 1.54}, "stiff_vibrations_per_cm": [2048, 2056], "bonded_neighbours_Å": {"Ge50": "H74 1.54, Ge42 2.45, Ge47 2.45, Ge53 2.50", "H74": "Ge50 1.54"}, "loewdin_charges_e": {"Ge50": 0.1, "H74": -0.02, "mean of all atoms": 0.03}, "gap_eV": {"r²SCAN+rVV10": 1.39, "HSE06-D3(BJ)": 1.79}, "band_edges_from_the_vacuum_eV": {"r²SCAN+rVV10": {"highest_filled": -4.93, "lowest_empty": -3.54}, "HSE06-D3(BJ)": {"highest_filled": -5.11, "lowest_empty": -3.32}}, "dipole_e_Å": -0.01}, {"state": "the arriving gas", "is": "a molecule of AlCl₃", "lengths_Å": {"Al81–Cl83": 2.07}, "bonded_neighbours_Å": {"Al81": "Cl83 2.07, Cl84 2.07, Cl82 2.07", "Cl83": "Al81 2.07"}, "loewdin_charges_e": {"Al81": 1.07, "Cl83": -0.28, "mean of all atoms": 0.06}, "homo_lumo_gap_eV": {"r²SCAN+rVV10": 6.51, "HSE06-D3(BJ)": 7.14}}, {"state": "the adsorbed complex", "is": "a minimum off the path, the lowest that was found with the gas whole, which may lie at another site", "energy_eV": -0.87, "lengths_Å": {"Al81–Cl83": 2.09, "Al81–H74": 1.78, "Al81–Ge50": 3.2}, "stiff_vibrations_per_cm": [1841, 2067], "bonded_neighbours_Å": {"Ge50": "H74 1.62, Ge42 2.44, Ge47 2.44, Ge53 2.49", "H74": "Ge50 1.62, Al81 1.78", "Al81": "H74 1.78, Cl83 2.09, Cl84 2.11, Cl82 2.11", "Cl83": "Al81 2.09"}, "loewdin_charges_e": {"Ge50": 0.18, "H74": -0.12, "Al81": 0.95, "Cl83": -0.3, "mean of all atoms": 0.03}, "gap_eV": {"r²SCAN+rVV10": 1.39, "HSE06-D3(BJ)": 1.79}, "dipole_e_Å": -0.48, "other_bonds_since_the_reactants": "H74–Al81 formed"}, {"state": "the path's start", "is": "a minimum", "energy_eV": -0.25, "lengths_Å": {"H74–Cl83": 3.04, "Al81–Ge50": 2.55, "Ge50–H74": 1.7, "Al81–Cl83": 2.14}, "other_bonds_since_the_reactants": "Ge47–H74 formed, and Ge47–Ge50 parted"}, {"state": "the saddle", "is": "a saddle", "energy_eV": 0.5, "lengths_Å": {"H74–Cl83": 1.64, "Al81–Ge50": 2.49, "Ge50–H74": 2.17, "Al81–Cl83": 2.28}, "angles_deg": {"Ge50–H74–Cl83": 126, "Al81–Cl83–H74": 78, "H74–Ge50–Al81": 65, "Cl83–Al81–Ge50": 91}, "imaginary_wavenumber_per_cm": 702, "stiff_vibrations_per_cm": [2060], "bonded_neighbours_Å": {"Ge50": "Ge42 2.46, Ge53 2.50, Ge47 2.62, Al81 2.49", "H74": "Cl83 1.64, Ge47 1.89", "Al81": "Cl82 2.10, Cl84 2.12, Cl83 2.28, Ge50 2.49", "Cl83": "H74 1.64, Al81 2.28"}, "loewdin_charges_e": {"Ge50": -0.09, "H74": 0.17, "Al81": 0.79, "Cl83": -0.17, "mean of all atoms": 0.03}, "gap_eV": {"r²SCAN+rVV10": 1.35, "HSE06-D3(BJ)": 1.75}, "dipole_e_Å": -0.54, "other_bonds_since_the_reactants": "Ge47–H74 formed"}, {"state": "the path's end", "is": "a minimum", "energy_eV": 0.14, "lengths_Å": {"H74–Cl83": 1.38, "Al81–Ge50": 2.45, "Ge50–H74": 3.73, "Al81–Cl83": 2.43}, "stiff_vibrations_per_cm": [1680, 2061], "bonded_neighbours_Å": {"Ge50": "Al81 2.45, Ge42 2.45, Ge47 2.46, Ge53 2.50", "H74": "Cl83 1.38", "Al81": "Cl82 2.11, Cl84 2.11, Cl83 2.43, Ge50 2.45", "Cl83": "H74 1.38, Al81 2.43"}, "loewdin_charges_e": {"Ge50": -0.16, "H74": 0.23, "Al81": 0.77, "Cl83": -0.04, "mean of all atoms": 0.03}, "gap_eV": {"r²SCAN+rVV10": 1.38, "HSE06-D3(BJ)": 1.78}, "dipole_e_Å": -0.38}, {"state": "the surface after the step", "is": "a minimum", "lengths_Å": {"Al81–Ge50": 2.42}, "stiff_vibrations_per_cm": [2048], "bonded_neighbours_Å": {"Ge50": "Al81 2.42, Ge42 2.45, Ge47 2.46, Ge53 2.51", "Al81": "Cl82 2.09, Cl84 2.10, Ge50 2.42"}, "loewdin_charges_e": {"Ge50": -0.17, "Al81": 0.83, "mean of all atoms": 0.03}, "gap_eV": {"r²SCAN+rVV10": 1.37, "HSE06-D3(BJ)": 1.77}, "band_edges_from_the_vacuum_eV": {"r²SCAN+rVV10": {"highest_filled": -5.25, "lowest_empty": -3.87}, "HSE06-D3(BJ)": {"highest_filled": -5.44, "lowest_empty": -3.67}}, "dipole_e_Å": -0.23}, {"state": "the leaving gas", "is": "a molecule of HCl", "lengths_Å": {"H74–Cl83": 1.28}, "stiff_vibrations_per_cm": [2972], "bonded_neighbours_Å": {"H74": "Cl83 1.28", "Cl83": "H74 1.28"}, "loewdin_charges_e": {"H74": 0.28, "Cl83": -0.19, "mean of all atoms": 0.05}, "homo_lumo_gap_eV": {"r²SCAN+rVV10": 7.77, "HSE06-D3(BJ)": 8.29}}]}, "structures": {"about": "Positions in Å of the reacting groups and the atoms that hold them, with the vacuum along +z. The slab is periodic in its plane, so two bonded atoms may be printed a cell apart. The minima and saddles are r²SCAN+rVV10's.", "the path's start": "Ge42 7.17 6.95 14.01; Ge47 10.13 10.02 13.84; Ge50 8.85 7.66 15.66; Ge53 10.79 6.12 15.30; H74 9.23 9.13 14.91; Al81 7.85 8.93 17.62; Cl82 8.61 8.18 19.43; Cl83 8.38 10.96 17.18; Cl84 5.77 8.57 17.27", "the saddle": "Ge42 7.18 6.99 13.96; Ge47 9.99 9.84 14.02; Ge50 8.98 7.86 15.40; Ge53 10.81 6.16 15.27; H74 9.07 10.01 15.66; Al81 7.96 8.71 17.51; Cl82 8.87 8.22 19.33; Cl83 8.46 10.86 16.93; Cl84 5.85 8.54 17.40", "the path's end": "Ge42 7.17 7.00 14.01; Ge47 9.95 9.77 13.95; Ge50 9.00 7.97 15.33; Ge53 10.77 6.20 15.27; H74 10.13 11.12 16.98; Al81 8.45 8.77 17.58; Cl82 9.86 8.28 19.06; Cl83 8.80 11.16 17.38; Cl84 6.40 8.79 18.07"}, "notes_on_the_results": {"doubts": ["The path's start lies 0.62 eV above the adsorbed complex. No path up to it was converged, so a higher saddle may lie there. Or a much easier way may start from that complex.", "By the path's start, Ge47–Ge50 parted too. The equation doesn't show that, and the energies include it."]}, "run_times": ["search for the step's paths with the learned potential PET-MAD and D3(BJ) (84 atoms): 984 s on 16 vCPUs (AMD EPYC).", "first guesses at the step's saddles with the learned potential PET-MAD and D3(BJ) (84 atoms): 270 s on 16 vCPUs (AMD EPYC).", "searches for saddles and their ends with a learned potential, and not DFT, 3 runs (84 atoms): 1 to 15 s each on one shared H100.", "turning groups about their bonds, with no energies: 2 s on 4 vCPUs (AMD EPYC).", "relaxations with a learned potential, and not DFT, 2 runs (82 to 84 atoms): 10 to 15 s each on one shared H100.", "checks of the proposed structures with the learned potential PET-MAD and D3(BJ), 2 runs (84 atoms): 26 to 74 s each on 8 vCPUs (AMD EPYC).", "r²SCAN+rVV10 relaxation in our DFT code, with the learned potential PET-MAD choosing the steps, 7 runs (80 to 84 atoms): 43 to 181 s each on 16 vCPUs (AMD EPYC, Intel Xeon).", "r²SCAN+rVV10 single point in our DFT code, with a search for lower electronic states, 10 runs (80 to 84 atoms): 154 to 389 s each on 16 vCPUs (AMD EPYC, Intel Xeon, Intel Xeon 6975P-C).", "r²SCAN+rVV10 relaxation of a molecule in our DFT code, with the learned potential PET-MAD choosing the steps, 2 runs (2 to 4 atoms): 19 to 51 s each on 8 vCPUs (AMD EPYC, Intel Xeon).", "r²SCAN+rVV10 single point of a molecule in our DFT code, with a search for lower electronic states, 2 runs (2 to 4 atoms): 19 to 58 s each on 8 vCPUs (AMD EPYC, Intel Xeon).", "r²SCAN+rVV10 search for saddles and their ends in our DFT code, with the learned potential PET-MAD choosing the steps (84 atoms): 1,815 s on 16 vCPUs (Intel Xeon).", "search for the lowest product with the learned potential PET-MAD and D3(BJ) (84 atoms): 149 s on 16 vCPUs (Intel Xeon).", "rev-vdW-DF2 single point of a molecule in our DFT code, with a search for lower electronic states, 2 runs (2 to 4 atoms): 13 to 17 s each on 8 vCPUs (AMD EPYC, Intel Xeon).", "RPBE single point of a molecule in our DFT code, with a search for lower electronic states, 2 runs (2 to 4 atoms): 6 to 10 s each on 8 vCPUs (AMD EPYC).", "HSE06-D3(BJ) single point of a molecule in our DFT code, with a search for lower electronic states, 2 runs (2 to 4 atoms): 12 to 14 s each on 8 vCPUs (AMD EPYC).", "ωB97M-V single point of a molecule in our DFT code, with a search for lower electronic states, 2 runs (2 to 4 atoms): 30 to 31 s each on 8 vCPUs (AMD EPYC).", "rev-vdW-DF2 single point in our DFT code, with a search for lower electronic states (80 atoms): 61 s on 16 vCPUs (AMD EPYC).", "RPBE single point in our DFT code, with a search for lower electronic states (80 atoms): 61 s on 16 vCPUs (AMD EPYC).", "HSE06-D3(BJ) single point in our DFT code, with a search for lower electronic states (80 atoms): 19 s on one H200.", "ωB97M-V single point in our DFT code, with a search for lower electronic states (80 atoms): 48 s on one H200.", "rev-vdW-DF2 single points on 4 structures in our DFT code, with a search for lower electronic states (84 atoms): 340 s on 16 vCPUs (AMD EPYC).", "RPBE single points on 4 structures in our DFT code, with a search for lower electronic states (84 atoms): 1,094 s on 16 vCPUs (Intel Xeon).", "HSE06-D3(BJ) single points on 4 structures in our DFT code, with a search for lower electronic states (84 atoms): 3,457 s on 16 vCPUs (AMD EPYC).", "ωB97M-V single points on 4 structures in our DFT code, with a search for lower electronic states (84 atoms): 9,288 s on 16 vCPUs (AMD EPYC).", "r²SCAN+rVV10 force constants by finite differences in our DFT code, 5 runs (80 to 84 atoms): 410 to 2,907 s each on 16 vCPUs (AMD EPYC, Intel Xeon).", "r²SCAN+rVV10 force constants by finite differences in our DFT code, 2 runs (2 to 4 atoms): 40 to 55 s each on 8 vCPUs (AMD EPYC, Intel Xeon)."]}